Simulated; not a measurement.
{"formula": "Nb2SbO7F", "space_group": "Cmmm", "property": "Seebeck coefficient against doping and temperature", "of": {"carriers": "electrons"}, "method": {"name": "Boltzmann equation at a constant relaxation time, on r²SCAN's bands with spin–orbit coupling", "program": "The DFT code and BoltzTraP2 26.3.1", "known_error": "In our only tests with gaps over 1 eV in r²SCAN, on three oxides and TiCoSb, whose gaps reach 2.2 eV, it fell short of all 14 measured coefficients, typically by a third."}, "notes": ["BoltzTraP2 interpolated the bands from 259 k-points that symmetry leaves distinct, and misses further points near the edges by about 1 meV.", "Each mass is that of one parabolic band with as many electrons and the same conductivity or Seebeck coefficient.", "The values without an axis are for grains of all orientations side by side.", "While one sign of carrier conducts, the coefficient depends on how the relaxation time changes with energy, and not on its length. The second set of values has scattering in proportion to the density of states, which in doped crystals missed measurements by more, nearly always falling short, and sometimes had the wrong sign.", "Doping only moves the Fermi level in the static crystal's bands, which is crude at 10²¹ per cm³. Phonon drag and polarons are left out, and whether the crystal can be so doped or so heated isn't calculated.", "The remaining notes are on the crystal's structure and ground state.", "The gap in r²SCAN is typically 20 to 30% too narrow, by our tests."], "values": {"net_doping_per_cm3": [1e+18, 1e+19, 1e+20, 1e+21], "seebeck_coefficient_microvolt_per_K": {"300 K": [-370, -184, -90, -70], "600 K": [-522, -333, -198, -109], "900 K": [-646, -451, -278, -138]}, "seebeck_coefficient_with_scattering_by_density_of_states_microvolt_per_K": {"300 K": [-317, -138, 8, -42], "600 K": [-416, -223, -55, -30], "900 K": [-498, -301, -121, -45]}, "seebeck_coefficient_by_axis_microvolt_per_K": {"a": {"300 K": [-369, -183, -67, -49], "600 K": [-493, -301, -154, -82], "900 K": [-599, -404, -231, -116]}, "b": {"300 K": [-368, -181, -55, -22], "600 K": [-477, -284, -126, -58], "900 K": [-568, -372, -196, -89]}, "c": {"300 K": [-376, -192, -156, -83], "600 K": [-602, -415, -278, -126], "900 K": [-718, -521, -335, -152]}}, "conductivity_over_relaxation_time_1e18_per_ohm_m_s": {"300 K": [0.075, 0.74, 5.9, 33], "600 K": [0.059, 0.58, 4.8, 33], "900 K": [0.044, 0.44, 4.0, 32]}, "conductivity_over_relaxation_time_by_axis_1e18_per_ohm_m_s": {"a": {"300 K": [0.09, 0.89, 6.6, 21], "600 K": [0.066, 0.63, 4.7, 20], "900 K": [0.041, 0.4, 3.4, 19]}, "b": {"300 K": [0.082, 0.81, 5.8, 10], "600 K": [0.057, 0.55, 3.7, 11], "900 K": [0.032, 0.31, 2.5, 10]}, "c": {"300 K": [0.052, 0.51, 5.4, 68], "600 K": [0.056, 0.56, 6.0, 67], "900 K": [0.061, 0.62, 6.3, 66]}}, "fermi_level_above_the_conduction_band_bottom_eV": {"300 K": [-0.04, 0.03, 0.17, 0.31], "600 K": [-0.16, -0.04, 0.11, 0.3], "900 K": [-0.33, -0.15, 0.04, 0.28]}, "conductivity_mass_in_electron_masses": {"300 K": [0.38, 0.38, 0.48, 0.85], "600 K": [0.47, 0.49, 0.59, 0.86], "900 K": [0.63, 0.64, 0.7, 0.88]}, "seebeck_mass_in_electron_masses": {"300 K": [0.38, 0.39, 0.68, 2.4], "600 K": [0.62, 0.66, 1.0, 2.0], "900 K": [1.1, 1.1, 1.3, 1.8]}, "highest_power_factor_over_relaxation_time_1e10_W_per_m_K2_s": {"300 K": 17, "600 K": 40, "900 K": 61}, "doping_at_that_power_factor_per_cm3": {"300 K": 7e+20, "600 K": 8e+20, "900 K": 9e+20}, "seebeck_coefficient_at_that_power_factor_microvolt_per_K": {"300 K": -85, "600 K": -124, "900 K": -145}, "with_a_coefficient_of_at_least_100_microvolt_per_K": {"highest_power_factor_over_relaxation_time_1e10_W_per_m_K2_s": {"300 K": 14}, "doping_at_that_power_factor_per_cm3": {"300 K": 3e+20}, "seebeck_coefficient_at_that_power_factor_microvolt_per_K": {"300 K": -100}}, "gap_of_these_bands_eV": 2.16}, "structure": {"cell": {"a": 6.45, "b": 10.726, "c": 3.817}, "sites": [["Nb", "4i", 0, 0.304, 0], ["Sb", "2a", 0, 0, 0], ["O", "2d", 0, 0, 0.5], ["O", "4j", 0, 0.3207, 0.5], ["O", "8p", 0.1871, 0.1481, 0], ["F", "2b", 0.5, 0, 0]], "relaxed_in": "r²SCAN", "starting_structure": "a calculated one, made by putting other elements into a structure from the Materials Project or the Crystallography Open Database and relaxing it with the learned potential PET-OMat"}, "ground_state": {"method": "r²SCAN", "program": "dft", "energy_above_hull_meV_per_atom": 0, "magnetic_order": "none"}, "notes_on_the_results": {"notes": ["The bands have a gap of 2.16 eV, against a gap of 2.16 eV without spin–orbit coupling.", "Within 0.3 eV of their bottom, the conduction bands have minima at Γ (one valley), at a point near k = (0.24, 0.99, 0) (2 valleys, 0.21 eV higher) and at a point near k = (0.11, 0.08, 0) (2 valleys, 0.29 eV higher). Here k is in the reciprocal axes of the conventional cell. Valleys with a barrier of under 15 meV between them count as one.", "The highest power factor is sought among the dopings of 10¹⁷ to 10²¹ per cm³ that give the coefficient the carriers' own sign, and leave the Fermi level within 0.5 eV of the gap. At 300 K its coefficient is under 100 μV/K in size, so the carriers' own conduction of heat would leave a poor thermoelectric."]}, "run_times": {"this_property": ["r²SCAN+SOC single point with band energies, 3 runs (11 atoms, 72 k-points): from 13 s (bands at 60 k-points) to 36 s (bands at 212 k-points) on 16 vCPUs (Intel Xeon), summing to 64 s.", "BoltzTraP2, band interpolation and Boltzmann transport (11 atoms, 9 bands, 259 irreducible k-points): 6 s on 4 vCPUs (AMD EPYC).", "BoltzTraP2, band interpolation and search for valleys (11 atoms, 9 bands, 259 irreducible k-points): 3 s on 4 vCPUs (AMD EPYC).", "Together these used 18 vCPU-minutes."]}}